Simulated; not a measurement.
{"formula": "Zn2SiO4", "space_group": "Pnma", "property": "elastic stiffness", "method": {"name": "r²SCAN, from the stresses under strains of about 1% with the atoms relaxed, at 0 K", "program": "dft", "known_error": "In our tests of r²SCAN on semiconductors and insulators without moments, the bulk modulus was typically 6% from the measured one (167 crystals), and the shear modulus 4%, mostly too high (57)."}, "notes": ["The constants are the independent ones, in Voigt's notation, with x along a and y in the plane of a and b.", "The first three moduli are a polycrystal's, as Hill's means of Reuss's and Voigt's bounds, and they give the sound speeds and the Debye temperature. The hydrostatic bulk modulus is a single crystal's, in the limit of zero pressure. The minimum conductivity is Cahill's estimate of what vibrations alone would carry in the same solid fully disordered, at high temperature, and isn't the crystal's.", "An elastically stable crystal can still have unstable vibrations.", "The remaining notes are on the crystal's structure and ground state.", "The measured crystal that matches it was made under high pressure, and may be only metastable at normal pressure.", "A real form can lie above another if it is made at high pressure or temperature. DFT can also misrank two forms, as r²SCAN puts rutile above anatase, and hcp Co above bcc.", "The gap in r²SCAN is typically 20 to 30% too narrow, by our tests."], "caution": "The crystal's structure or ground state is in some doubt; see the notes after the results.", "values": {"bulk_modulus_GPa": 87.4, "shear_modulus_GPa": 38.0, "young_modulus_GPa": 99.5, "poisson_ratio": 0.31, "elastically_stable": true, "elastic_constants_GPa": {"C11": 138, "C12": 74.6, "C13": 49.3, "C22": 143, "C23": 59.8, "C33": 141, "C44": 42.5, "C55": 28.3, "C66": 43.5}, "density_g_per_cm3": 4.27, "hydrostatic_bulk_modulus_GPa": 87.1, "bulk_modulus_bounds_GPa": [87.1, 87.7], "shear_modulus_bounds_GPa": [37.2, 38.7], "universal_anisotropy_index": 0.21, "bulk_over_shear_modulus": 2.3, "young_moduli_along_x_y_z_GPa": [96.0, 93.9, 112], "linear_compressibilities_along_x_y_z_per_TPa": [4.04, 3.04, 4.4], "longitudinal_sound_speed_km_per_s": 5.68, "transverse_sound_speed_km_per_s": 2.98, "mean_sound_speed_km_per_s": 3.33, "debye_temperature_K": 429, "minimum_lattice_thermal_conductivity_W_per_m_K": 1.2}, "measured": ["Measured on Zn2SiO4 (willemite, R-3): Debye temperature 815 K (298 K, calorimetric, effective value from room-temperature heat capacity).", "Measured on Zn2SiO4 (willemite, R-3): density 4 g/cm³ (specific gravity).", "Measured on Zn2SiO4 (willemite, R-3): density 3.9 g/cm³.", "Measured on Zn2SiO4 (willemite, R-3): density 4 g/cm³."], "structure": {"cell": {"a": 10.279, "b": 6.657, "c": 5.064}, "sites": [["Zn", "8d", 0.156, 0.0004, 0.1755], ["Si", "4c", 0.4079, 0.25, 0.1767], ["O", "4c", 0.0606, 0.25, 0.2383], ["O", "4c", 0.3878, 0.25, 0.8567], ["O", "8d", 0.1629, 0.5497, 0.795]], "relaxed_in": "r²SCAN", "starting_structure": "a measured one from the Crystallography Open Database"}, "ground_state": {"method": "r²SCAN", "program": "dft", "energy_above_hull_meV_per_atom": 14, "magnetic_order": "none"}, "notes_on_the_results": {"notes": ["The remaining notes are on the crystal's structure and ground state.", "The crystal lies 14 meV per atom above another structure of this formula, a measured one (COD 9007627) in space group R-3."]}, "run_times": {"this_property": ["r²SCAN relaxation in a fixed cell for the elastic constants, 7 runs (28 atoms, 48 k-points): from 12 s (3 steps) to 21 s (5 steps) on 16 vCPUs (AMD EPYC), summing to 1.9 min."]}}